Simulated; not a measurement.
{"formula": "PbCeV2O8", "space_group": "I-4m2", "property": "orbital make-up of the electronic states", "method": {"name": "r²SCAN, with Löwdin's projections of the states", "program": "our DFT code", "known_error": "In our tests on 61 crystals, our DFT code and VASP agreed within 0.05 eV on a centre and 1 point on a share nine times in ten, but another choice of orbitals often changes a share by 10 to 60% of itself, and typically moves a centre by 0.1 eV, or by 0.3 for an early metal's d and 0.7 for a metal's p."}, "notes": ["Our DFT code projects the states on free atoms' orbitals, made orthogonal by Löwdin's method, and our own script averages over energy, so counts and shares are approximate.", "A shell's centre is the mean energy of the middle 80% of its filled states, over all its element's atoms, and its marks are the means around their 10% and 90% points. Its count includes its share of the bonds, so a formally empty shell has one too.", "What a shell has below the lowest energy that is counted, as in the 2s bands of N, O and F, is left out, so its count can be short.", "Energies are from the valence-band top, and states are counted down to −12 eV, or −17 for Pb 6s. A shell may have gaps between its marks, so its centre is a mean and needn't be a level. Weight in a distant band can pull a mark far out, and the centre too.", "The shares of the highest filled and the lowest empty state are means over any states that are degenerate with them. Those within 0.3 eV can differ, since a flatter band nearby can outweigh that state.", "The rest of the states lies in shells that aren't named, such as most elements' outer s, or in no orbital, as between the atoms. Most metals' empty p shells aren't projected on, so their neighbours' counts and shares take in part of that weight.", "The d shell of Ce is wide enough to take in part of the neighbours' states, so its weight in the filled states can be too high.", "These states are calculated without spin–orbit coupling, which would split Ce 4f and Pb 6p.", "The remaining notes are on the crystal's structure and ground state.", "With spin–orbit coupling a gap in r²SCAN is usually too narrow, so it needn't be nearer the real one than the gap without."], "values": {"filled_shells": {"Pb 6s": {"electrons_per_atom": 1.8, "centre_eV": -4.66, "lower_mark_eV": -7.2, "upper_mark_eV": -0.3}, "Pb 6p": {"electrons_per_atom": 0.8, "centre_eV": -4.06, "lower_mark_eV": -4.9, "upper_mark_eV": -2.3}, "Ce 5d": {"electrons_per_atom": 1.3, "centre_eV": -3.77, "lower_mark_eV": -4.8, "upper_mark_eV": -2.2}, "Ce 4f": {"electrons_per_atom": 0.9, "centre_eV": -2.22, "lower_mark_eV": -3.8, "upper_mark_eV": -0.4}, "V 3d": {"electrons_per_atom": 2.9, "centre_eV": -3.89, "lower_mark_eV": -4.8, "upper_mark_eV": -2.5}, "O 2p": {"electrons_per_atom": 4.7, "centre_eV": -2.92, "lower_mark_eV": -4.6, "upper_mark_eV": -1.5}}, "shares_within_0.3_eV_of_the_valence_band_top_percent": {"O 2p": 52, "Pb 6s": 28, "V 3d": 8, "Ce 4f": 7, "the rest": 4}, "shares_within_0.3_eV_of_the_conduction_band_bottom_percent": {"Ce 4f": 93, "O 2p": 4, "V 3d": 2, "the rest": 1}, "shares_of_the_highest_filled_state_percent": {"O 2p": 56, "Pb 6s": 26, "V 3d": 8, "Ce 4f": 7, "the rest": 4}, "shares_of_the_lowest_empty_state_percent": {"Ce 4f": 97, "V 3d": 2, "O 2p": 1}}, "structure": {"cell": {"a": 7.376, "c": 6.433}, "sites": [["Pb", "2a", 0, 0, 0], ["Ce", "2c", 0, 0.5, 0.25], ["V", "2b", 0, 0, 0.5], ["V", "2d", 0, 0.5, 0.75], ["O", "8i", 0.1876, 0, 0.6583], ["O", "8i", 0.3287, 0, 0.0709]], "relaxed_in": "r²SCAN", "starting_structure": "a calculated one, made by putting other elements into a structure from the Materials Project or the Crystallography Open Database and relaxing it with the learned potential PET-OMat"}, "ground_state": {"method": "r²SCAN", "program": "our DFT code", "energy_above_hull_meV_per_atom": 0, "magnetic_order": "none"}, "notes_on_the_results": {"notes": ["The remaining notes are on the crystal's structure and ground state.", "At its size, the gap in r²SCAN is typically 20 to 40% too narrow, by our tests, and can be under half the real one."]}, "run_times": {"this_property": ["Our DFT code, r²SCAN single point with density of states (12 atoms, 6×6×6 k-mesh, 12×12×12 k-mesh for the density of states): 42 s on 16 vCPUs (Intel Xeon)."]}}